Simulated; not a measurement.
{"formula": "Ba2Zn3", "space_group": "R-3m", "property": "orbital make-up of the electronic states", "method": {"name": "r²SCAN, with Löwdin's projections of the states", "program": "our DFT code", "known_error": "In our tests on 61 crystals, our DFT code and VASP agreed within 0.05 eV on a centre and 1 point on a share nine times in ten, but another choice of orbitals often changes a share by 10 to 60% of itself, and typically moves a centre by 0.1 eV, or by 0.3 for an early metal's d and 0.7 for a metal's p."}, "notes": ["Our DFT code projects the states on free atoms' orbitals, made orthogonal by Löwdin's method, and our own script averages over energy, so counts and shares are approximate.", "A shell's centre is the mean energy of the middle 80% of its filled states, over all its element's atoms, and its marks are the means around their 10% and 90% points. Its count includes its share of the bonds, so a formally empty shell has one too.", "In our tests against measurement (in arXiv:1505.05245 and arXiv:2007.11150), r²SCAN put the d states of Zn and Cd 1.6 to 3.2 eV too high.", "Energies are from the Fermi level, and states are counted down to −17 eV. A shell may have gaps between its marks, so its centre is a mean and needn't be a level. Weight in a distant band can pull a mark far out, and the centre too.", "Densities of states are of both spins, and are converged to about 5%, except beside narrow peaks and in dips. Those at the Fermi level are averaged over about 0.1 eV, so beside a steep edge they take in its tail.", "The empty d shell of Ba is projected on for the shares, and not for the counts.", "The d shell of Ba is wide enough to take in part of the neighbours' states, so its weight at the Fermi level can be too high.", "These states are calculated without spin–orbit coupling, which would split Ba 5p.", "The remaining notes are on the crystal's structure and ground state.", "r²SCAN can give a metal moments that are too large, or that the real one lacks, and can choose the wrong order."], "caution": "Some of these results are doubtful; see the notes after them.", "structure": {"cell": {"a": 4.678, "c": 26.504}, "sites": [["Ba", "6c", 0, 0, 0.4177], ["Zn", "3a", 0, 0, 0], ["Zn", "6c", 0, 0, 0.166]], "relaxed_in": "r²SCAN", "starting_structure": "a calculated one from the Alexandria database"}, "values": {"filled_shells": {"Ba 5p": {"electrons_per_atom": 6.0, "centre_eV": -14.13, "lower_mark_eV": -14.3, "upper_mark_eV": -14.0}, "Zn 3d": {"electrons_per_atom": 10.0, "centre_eV": -7.4, "lower_mark_eV": -7.6, "upper_mark_eV": -7.1}}, "states_at_the_fermi_level_per_eV_per_atom": 0.85, "mean_states_per_eV_per_atom_in_ranges_from_the_fermi_level": {"−1.5 to 0 eV": 0.56, "−0.3 to 0 eV": 0.8, "0 to 0.3 eV": 0.94, "0 to 1.5 eV": 0.88}, "shares_at_the_fermi_level_percent": {"Ba 5d": 57, "the rest": 42}, "states_at_the_fermi_level_per_eV_per_atom_of_its_element": {"Ba 5d": 1.23, "Zn 3d": 0.005}}, "ground_state": {"method": "r²SCAN", "program": "our DFT code", "energy_above_hull_meV_per_atom": 99, "magnetic_order": "antiferromagnetic"}, "notes_on_the_results": {"notes": ["Within 1.5 eV of the Fermi level the density of states, per eV and atom and averaged over about 0.1 eV, is highest (1.31) at +0.50 eV. It stays above half of that from −0.58 to +0.97 eV. Within 1.5 eV of the Fermi level it is lowest (0.084) at −1.45 eV.", "The rest of the states lies in shells that aren't named, such as most elements' outer s, or in no orbital, as between the atoms. At the Fermi level it is so large that the named shells are a poor description. Most metals' empty p shells aren't projected on, so their neighbours' counts and shares take in part of that weight.", "The remaining notes are on the crystal's structure and ground state.", "The crystal lies 99 meV per atom above another structure of this formula, one from Alexandria in space group Immm."]}, "run_times": {"this_property": ["Our DFT code, r²SCAN single point with density of states, 2 runs (10 atoms, 9×9×9 k-mesh, 16×16×16 k-mesh for the density of states, spin-polarised): 81 s to 3.7 min each on 16 vCPUs.", "Of these, the runs added for the analysis of the shells (methods run: r²SCAN) used 59 vCPU-minutes.", "Of these, the runs added for the analysis of the Fermi level (methods run: r²SCAN) used 22 vCPU-minutes.", "A calculation may also rest on runs that weren't added for it."]}}